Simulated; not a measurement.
{"formula": "Ca3Pt9B2As", "space_group": "P-3m1", "property": "electric field gradients and quadrupole couplings", "method": {"name": "r²SCAN", "program": "dft", "known_error": "In our tests on 74 crystals, 83 quadrupole couplings of various elements lay typically 10% from the measured ones, and within 25% four times in five, though small ones can be far off."}, "notes": ["The gradients are for atoms at rest. Vzz is the tensor's principal value of largest size. A coupling is the size of eQVzz/h, for the isotope's tabulated quadrupole moment Q (Stone, IAEA, INDC(NDS)-0833, 2021). A site's number counts its element's sites in the structure's order.", "Spin–orbit coupling is left out, which can move the gradients at and beside Pt. In our tests it moved some heavy elements' by next to nothing, and Bi's in Bi₂Se₃ by over half."], "caution": "Some of these results are doubtful; see the notes after them.", "values": {"sites": {"Ca1": {"Vzz_1e21_V_per_m2": 0.35, "asymmetry": 0.0, "isotope": "43Ca", "quadrupole_coupling_size_MHz": 0.349, "highest_NQR_line_MHz": 0.075}, "Ca2": {"Vzz_1e21_V_per_m2": 1.37, "asymmetry": 0.0, "isotope": "43Ca", "quadrupole_coupling_size_MHz": 1.35, "highest_NQR_line_MHz": 0.289}, "Pt1": {"Vzz_1e21_V_per_m2": null}, "Pt2": {"Vzz_1e21_V_per_m2": null}, "B": {"Vzz_1e21_V_per_m2": -0.16, "asymmetry": 0.0, "isotope": "11B", "quadrupole_coupling_size_MHz": 0.155, "highest_NQR_line_MHz": 0.077}, "As": {"Vzz_1e21_V_per_m2": -6.48, "asymmetry": 0.0, "Vzz_axis": "along c", "isotope": "75As", "quadrupole_coupling_size_MHz": 48.7, "highest_NQR_line_MHz": 24.4}}}, "structure": {"cell": {"a": 5.752, "c": 8.937}, "sites": [["Ca", "1a", 0, 0, 0], ["Ca", "2d", "1/3", "2/3", 0.3908], ["Pt", "3e", 0.5, 0, 0], ["Pt", "6i", 0.1628, 0.8372, 0.7143], ["B", "2d", "1/3", "2/3", 0.849], ["As", "1b", 0, 0, 0.5]], "relaxed_in": "r²SCAN", "starting_structure": "a calculated one from the Alexandria database"}, "ground_state": {"method": "r²SCAN", "program": "dft", "energy_above_hull_meV_per_atom": 99, "magnetic_order": "none"}, "notes_on_the_results": {"notes": ["In 10²¹ V/m², Vzz comes out as −20.6 (asymmetry 0.63) at Pt1 and −12.4 (asymmetry 0.14) at Pt2. That isn't given as a value, since it's what is left of large parts that cancel, on which our codes have disagreed.", "By Löwdin's projections, As's p orbital along the axis of Vzz holds 1.24 electrons, and the two across it 1.19 each on average. These counts move charge from anions to cations, so they compare only between sites with like neighbours, and to about 0.03 electron. In our tests an imbalance of under 0.2 electron followed the gradient poorly.", "At Ca1, Ca2 and B, a coarser mesh of k-points may change the gradient by up to a quarter, or by 0.04 × 10²¹ V/m² where it is small."]}, "run_times": {"this_property": ["r²SCAN single point with electric field gradients, 2 runs (15 atoms): 17 s (450 k-points) and 26 s (847 k-points) on 16 vCPUs (Intel Xeon).", "r²SCAN single point (15 atoms, 450 k-points): 30 s on 16 vCPUs (Intel Xeon).", "Together these used 19 vCPU-minutes."]}}